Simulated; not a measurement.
{"formula": "RbFeMo2O8", "space_group": "P-3m1", "property": "the optical frequencies, with the atoms that move in each", "method": {"name": "lattice dynamics at Γ, starting from the crystal as relaxed in RPBE", "program": "our DFT code", "run_in": "RPBE", "as_run": ["Our DFT code calculated the vibrations at Γ by perturbation theory in RPBE, for the relaxed crystal, in its magnetic order and averaged over that order's domains."], "in_general": "The harmonic frequencies at the zone centre of the primitive cell are calculated in the ground state's own method and magnetic order, for a metal or an insulator. They leave out the longitudinal shift, anharmonicity and the rest of the zone, so they can't show that a crystal is stable. Against 15 or more crystals' measurements, r²SCAN's and HSE06's highest frequency was typically 2 or 3% off, more if soft. Our DFT code gives the force constants, or VASP the forces on displaced atoms, from which our own scripts take them. The scripts impose the crystal's symmetry and the acoustic sum rule, and find the modes."}, "notes": ["Our DFT code calculated the vibrations at Γ by perturbation theory in RPBE, for the relaxed crystal, in its magnetic order and averaged over that order's domains."], "caution": "Some of these results are doubtful; see the notes after them.", "structure": {"cell": {"a": 5.803, "c": 8.376}, "sites": [["Rb", "1a", 0, 0, 0], ["Fe", "1b", 0, 0, 0.5], ["Mo", "2d", "1/3", "2/3", 0.2906], ["O", "2d", "1/3", "2/3", 0.0826], ["O", "6i", 0.1633, 0.8367, 0.3565]], "relaxed_in": "RPBE", "starting_structure": "a calculated one from the Materials Project"}, "values": {"lowest_optical_vibration_at_Γ_in_cm⁻¹": -11, "highest_vibration_at_Γ_without_the_longitudinal_shift_in_cm⁻¹": 917}, "notes_on_the_results": {"notes": ["Optical vibrations at Γ in cm⁻¹, each with the element that has the largest share of its kinetic energy: 11i (×2, 80% O), 28 (100% O), 37 (×2, 81% Rb), 50 (81% Rb), 114 (×2, 63% O), 125 (×2, 95% O), 126 (100% O), 143 (75% Mo), 171 (×2, 78% Fe), 231 (62% Fe), 281 (×2, 97% O), 321 (×2, 89% O), 323 (×2, 91% O), 340 (93% O), 341 (68% O), 344 (×2, 80% O), 698 (×2, 76% O), 729 (×2, 77% O), 833 (83% O), 904 (86% O), 911 (97% O), 917 (95% O). In a polar crystal these are the transverse frequencies.", "The lowest frequency is too near zero to tell whether the crystal would distort, since for such a vibration a real one under 29 cm⁻¹ can't be told from an imaginary one.", "By site, the lowest vibration's kinetic energy is 73% O2 and 20% Mo.", "With an imaginary vibration, no element's frequency in step with its copies is given, nor the root mean square of all."], "on_the_method": {"caveats": ["The lowest frequency is too near zero to tell whether the crystal would distort, since for such a vibration a real one under 29 cm⁻¹ can't be told from an imaginary one."]}}, "run_times": {"this_calculation": ["Our DFT code, RPBE DFPT Γ-point phonons with their ground state, 2 runs (24 atoms, spin-polarised): 25 min (48 k-points) and 4.8 h (200 k-points) on 16 vCPUs."]}}